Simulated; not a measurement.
{"formula": "PbO", "space_group": "P4/nmm", "property": "the electronic and static permittivities, Born charges and optical vibrations at Γ", "method": {"name": "the dielectric response, starting from the crystal as relaxed in HSE06+D3", "program": "our DFT code", "run_in": "HSE06+D3", "as_run": ["Our DFT code calculated the response to a field and the vibrations at Γ by perturbation theory in HSE06+D3, for the relaxed crystal."], "by_quantity": ["birefringence: HSE06+D3, of the electrons alone, at long wavelengths; in size", "refractive index: HSE06+D3, of the electrons alone, at long wavelengths"], "in_general": "Perturbation theory gives the electronic permittivity and, except in most magnets, the Born charges. Where it can't take the ground state's functional, another stands in. Harmonic vibrations give the ions' part. Against measurements, r²SCAN's electronic permittivity was typically 5% off (HSE06's 2%), at worst 31% high or 66% low, and the top frequency 3%. Across 120 crystals, r²SCAN's static permittivity was typically 4% off below 20, and 21% above. Our DFT code gives the electrons' response and force constants. A repeat uses VASP. Our own scripts take slopes where runs give only forces or Berry phases, impose symmetry and sum rules, find the modes, and apply Gonze and Lee's formulas."}, "notes": ["Our DFT code calculated the response to a field and the vibrations at Γ by perturbation theory in HSE06+D3, for the relaxed crystal."], "structure": {"origin_choice": 2, "cell": {"a": 3.951, "c": 4.899}, "sites": [["Pb", "2c", 0.25, 0.25, 0.2399], ["O", "2a", 0.75, 0.25, 0]], "relaxed_in": "HSE06+D3", "starting_structure": "a measured one from the Crystallography Open Database"}, "values": {"electronic_permittivity": 5.92, "static_permittivity": 16.3, "refractive_index": 2.434, "birefringence": 0.11, "lowest_optical_vibration_at_Γ_in_cm⁻¹": 88, "highest_vibration_at_Γ_without_the_longitudinal_shift_in_cm⁻¹": 433, "highest_vibration_at_Γ_with_the_longitudinal_shift_in_cm⁻¹": 510}, "notes_on_the_results": {"notes": ["Electronic permittivity ε∞, with the ions held: 6.10 in the plane of a and b and 5.57 along c, with a mean of 5.92. Well below the gap and above the vibrations, the mean gives a refractive index of 2.434, and the birefringence is 0.110, with the lower index for a field along c.", "Born charges in e, as means over directions: Pb +3.00 (principal values +2.50, +3.25 and +3.25), O −3.00 (principal values −3.25, −3.25 and −2.50).", "Static permittivity, with the ions free and the cell held: 20.0 in the plane of a and b and 8.89 along c, with a mean of 16.3. Of the 10.4 that the ions add to the mean, 9.25 comes from the vibration at 257 cm⁻¹ (kinetic energy 93% O) and 1.11 from that at 404 cm⁻¹ (93% O). The polar vibrations' mean frequency, weighted by what each adds and taken over inverse squares, is 265 cm⁻¹.", "Optical vibrations at Γ, without the longitudinal shift, in cm⁻¹: 88 (×2), 157, 257* (×2), 357, 404*, 433 (×2). Those marked * are infrared-active. The lowest one's kinetic energy is 100% Pb, and the highest one's 100% O. With the field that a long polar wave brings, the highest frequency in any direction is 510 cm⁻¹, and that vibration's kinetic energy is 93% O."]}, "run_times": {"this_calculation": ["Our DFT code, HSE06+D3 DFPT Γ-point phonons with their ground state (4 atoms, 216 k-points): 3.0 min on 16 vCPUs (Intel Xeon).", "Our DFT code, HSE06 single point (4 atoms, 64 k-points): 12 s on 16 vCPUs (Intel Xeon).", "Our DFT code, HSE06 DFPT permittivity and Born charges with their ground state (4 atoms, 64 k-points, 64-point k-mesh for the field's response in a reduced basis, 768-point k-mesh for the sum of the electric susceptibility, 3×3×3 k-mesh for the exact exchange in that response): 5.7 min on 32 vCPUs (Intel Xeon).", "Together these used 3.9 vCPU-hours."]}}